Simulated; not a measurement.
{"formula": "CuTiF6", "space_group": "I4/mmm", "property": "refractive index and optical absorption", "method": {"name": "r²SCAN by independent particles, moved to HSE06's gap, without excitons, local fields, phonons or spin–orbit coupling", "program": "dft", "known_error": "We have no test on magnets, and in our tests on 54 other crystals with direct gaps over 1.2 eV, it missed the refractive index measured below the gap by 3% on average."}, "notes": ["The onsets share the error of HSE06's gap. In our tests on 44 magnetic insulators of 3d metals, HSE06 missed the measured gap, mostly an edge of absorption, by 0.7 eV on average, and was usually too wide.", "Coordinates of k are in the reciprocal axes of the conventional cell.", "The remaining notes are on the crystal's structure and ground state.", "r²SCAN can choose the wrong magnetic order, or give one to a crystal that really has none."], "caution": "Some of these results are doubtful; see the notes after them.", "values": {"refractive_index_at_long_wavelengths": 1.5, "electronic_permittivity": 2.25, "refractive_index_at_589_nm": 1.51, "refractive_index_at_589_nm_by_polarisation": {"across c": 1.51, "along c": 1.52}, "birefringence_at_long_wavelengths": 0.005, "birefringence_at_589_nm": 0.003, "abbe_number": 49, "onset_of_direct_absorption_at_1_per_μm_eV": 4.42, "onset_above_band_gap_eV": 0.22, "onset_of_direct_absorption_at_10_per_μm_eV": 4.75, "direct_absorption_at_589_nm_per_μm": 0, "efficiency_of_an_ideal_solar_cell_0.5_μm_thick_by_direct_absorption_percent": 0.0}, "structure": {"cell": {"a": 5.374, "c": 8.073}, "sites": [["Cu", "2a", 0, 0, 0], ["Ti", "2b", 0, 0, 0.5], ["F", "4e", 0, 0, 0.2725], ["F", "8h", 0.2518, 0.2518, 0]], "relaxed_in": "r²SCAN", "starting_structure": "a calculated one from the Alexandria database"}, "ground_state": {"method": "r²SCAN", "program": "dft", "energy_above_hull_meV_per_atom": 13, "magnetic_order": "ferromagnetic", "kind_of_order_is_decided_in_this_method": false}, "notes_on_the_results": {"notes": ["Every transition is moved up by 3.50 eV, which makes the least direct gap 4.34 eV, as in HSE06. The band gap in HSE06 is 4.20 eV, and without phonons nothing is absorbed between the two.", "The transition across r²SCAN's least direct gap, at a point near k = (0, 0, 0.55), is forbidden or nearly so: its Kane energy 2|p|²/m is under 0.01 eV. No transition at that point up to 3.0 eV higher has a mean Kane energy of 1 eV.", "Some polarisation reaches 1 per μm at 4.40 eV, and at 4.63 eV all of them do, a spread of 0.23 eV. By axis, it is first reached at 4.40 eV across c and 4.63 eV along c.", "Up to 11 eV, the mean ε₂, smoothed, has peaks of 0.51 at 4.8 eV, 1.4 at 7.7 eV, 1.9 at 8.3 eV and 6.8 at 9.5 eV.", "The shift exceeds the gap that it corrects, so the strength of the absorption near the edge is uncertain. Where that absorption is strong, the index is uncertain too, even at long wavelengths. In a magnet one shift for all transitions is crude, and those within an ion's own shell, which colour many such crystals, are missing.", "The remaining notes are on the crystal's structure and ground state.", "The crystal's relaxation began in space group Fm-3m with 8 atoms in the primitive cell, and didn't keep that symmetry.", "The crystal lies 13 meV per atom above another structure of this formula, one from the Materials Project in space group P-1.", "The magnetic order is undecided, since the lowest states are too close to rank with confidence.", "Without a U, the gap in r²SCAN of a compound with moments on an open d shell can be several times too narrow."]}, "run_times": {"this_property": ["HSE06 single point with band energies (8 atoms, 75 k-points, bands at 6 k-points, spin-polarised): 28 s on 16 vCPUs (AMD EPYC).", "r²SCAN single point with independent-particle optics, 2 runs (8 atoms, 7×7×7 k-mesh, spin-polarised): 28 s (1 k-point for the optics, 17 empty bands) and 2.5 min (31 empty bands) on 4 vCPUs (AMD EPYC).", "Together these used 19 vCPU-minutes."]}}